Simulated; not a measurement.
{"material": "amorphous Si₈₅B₁₅ at 2.456 g/cm³", "nominal_atomic_percent": {"B": 15.0, "Si": 85.0}, "how_its_cells_were_made": "Learned potentials (NEPs) cooled 6 melts of about 100 atoms (starting temperature 2300 to 2600 K) at 5.1 to 360 K/ps, at the stated density. Of several coolings of each, the amorphous one of lowest energy was annealed by the learned potential PET-MAD. The amorphous ones were 6 from NEP89. VASP, in r²SCAN+rVV10 without spin, then relaxed each glass's atoms at 0 K. Springs hindered gas molecules from forming while it was hot. The density is an input. So fast a quench leaves far more dangling bonds than a real film has, and the composition may really crystallise or unmix.", "cell": "Number 1 of 6. One cell's values scatter about the glass's.", "atoms_in_the_cell": {"B": 16, "Si": 88}, "structure": {"method": "A learned potential's quench, last relaxed in r²SCAN+rVV10 by our DFT code.", "cubic_cell_side_angstrom": 12.137, "positions_angstrom": {"B": [[4.18, 3.82, 6.08], [9.72, 4.9, 0.4], [1.71, 7.99, 8.27], [10.01, 6.58, 0.99], [7.6, 3.07, 2.2], [4.71, 6.96, 4.15], [11.32, 5.84, 0.23], [5.94, 8.89, 10.62], [2.87, 4.21, 5.14], [10.07, 4.15, 5.22], [8.59, 5.69, 1.47], [2.87, 7.0, 11.2], [4.32, 2.06, 6.11], [7.18, 8.04, 9.87], [8.37, 7.26, 10.68], [9.02, 3.99, 1.85]], "Si": [[5.49, 10.8, 10.54], [3.15, 10.67, 10.53], [1.45, 2.24, 9.6], [0.17, 8.54, 7.19], [8.71, 9.03, 7.25], [2.24, 11.2, 7.0], [9.41, 10.18, 0.66], [2.7, 9.89, 5.07], [7.62, 11.37, 1.47], [2.94, 5.07, 11.69], [3.26, 3.73, 9.74], [10.24, 1.28, 3.25], [4.8, 1.82, 4.11], [5.56, 8.48, 0.42], [2.47, 1.34, 6.32], [7.27, 6.75, 0.31], [2.54, 6.65, 7.13], [5.44, 5.24, 4.98], [5.5, 1.29, 7.56], [8.77, 10.03, 5.08], [5.48, 6.03, 9.09], [9.7, 11.34, 10.72], [1.25, 7.24, 10.01], [5.36, 10.45, 5.1], [10.31, 5.37, 8.33], [9.35, 6.83, 2.97], [1.29, 5.33, 5.66], [0.63, 8.64, 4.91], [5.07, 1.82, 11.91], [4.26, 12.13, 2.45], [1.37, 0.9, 4.32], [11.64, 7.33, 1.98], [11.01, 10.11, 4.36], [6.04, 11.23, 8.34], [2.29, 11.24, 3.22], [0.09, 10.8, 7.82], [5.69, 10.23, 2.02], [6.0, 3.58, 1.01], [11.97, 11.0, 10.14], [5.1, 9.3, 7.25], [3.04, 3.38, 3.29], [8.4, 10.76, 8.79], [8.06, 8.75, 3.28], [8.16, 4.43, 7.77], [3.05, 9.49, 8.49], [11.18, 9.69, 2.09], [6.79, 0.27, 11.67], [7.96, 1.07, 2.87], [9.8, 8.11, 11.74], [3.28, 7.95, 0.79], [0.61, 2.26, 7.43], [1.69, 0.27, 10.82], [12.02, 3.33, 10.87], [1.08, 6.52, 3.56], [5.84, 8.55, 3.73], [0.74, 11.11, 1.48], [8.32, 3.27, 5.69], [3.02, 1.02, 0.61], [6.17, 5.07, 11.27], [9.14, 0.76, 8.29], [8.78, 5.31, 10.72], [6.76, 7.8, 7.85], [3.79, 7.9, 5.64], [1.44, 1.99, 2.17], [8.64, 1.5, 10.63], [11.36, 0.21, 4.89], [7.22, 6.04, 6.32], [9.43, 6.1, 5.25], [4.02, 4.68, 1.62], [11.73, 5.58, 10.3], [10.17, 2.68, 12.14], [7.34, 3.55, 9.76], [4.34, 7.82, 10.09], [12.03, 8.83, 11.07], [11.53, 1.05, 1.35], [3.32, 6.7, 2.73], [6.61, 3.43, 3.94], [7.35, 11.94, 4.88], [0.79, 4.6, 0.44], [1.81, 9.61, 0.07], [11.57, 4.18, 6.6], [10.46, 3.6, 3.33], [5.22, 2.43, 9.64], [3.9, 4.87, 7.78], [10.31, 7.37, 7.09], [0.54, 4.22, 2.7], [11.16, 0.59, 7.18], [7.65, 1.31, 6.66]]}}, "density": {"method": "It's an input.", "g_per_cm3": 2.46}, "pressure": {"method": "The static pressure at that density, in r²SCAN+rVV10 by our DFT code.", "known_error": "It was within 1.5 GPa of VASP's in 19 films. It depends on the quench, and isn't a prediction of a deposited film's stress.", "gpa": 0.8}, "thermal_conductivity": {"method": "Calculated by the harmonic theory of Allen and Feldman, in r²SCAN+rVV10 without spin, by our plane-wave PAW DFT code. That relaxed the cell's atoms again at its volume, to 0.003 eV/Å, and found its force constants by perturbation theory, at 500 eV and the k-point (¼, ¼, ¼). They were interpolated to 4×4×4 wavevectors. The long-ranged forces of the Born charges are left out in this cell, where the filled and empty levels at that k-point, which may be a defect's, lie within 0.5 eV, and the levels there are smeared by 0.05 eV. A mode's diffusivity sums its couplings to the others by the heat flux, and we gave that sum's delta function a Gaussian's standard deviation of 1.1 meV, which is four spacings of the lower half of the modes. The modes have Bose–Einstein statistics, and the structure is frozen at every temperature. Anharmonicity, the long free paths of sound waves, any electrons' heat and a film's interfaces are left out.", "known_error": "It failed its check, and can read far too low. For 17 films of silicon nitride, silicon and carbon at room temperature, it gave a median 0.7 of the measured value, and 0.4 to 1.0 for eight in ten. It told them apart no better than one constant does. Hydrogenated silicon came out at a third of the measured value, and a bulk diamond-like carbon at under a tenth. Three carbon films read 0.8 to 1.5 at room temperature, and 0.4 to 0.9 at 100 K.", "at_300_k_w_per_m_k": 0.723, "along_x_y_and_z_at_300_k_w_per_m_k": [0.742, 0.708, 0.719], "by_temperature_w_per_m_k": {"100 K": 0.439, "150 K": 0.574, "200 K": 0.65, "250 K": 0.695, "300 K": 0.723, "400 K": 0.753, "500 K": 0.768, "600 K": 0.777}}, "run_times": ["r²SCAN+rVV10 relaxation, perturbation theory and Allen–Feldman sums in our DFT code (104 atoms): 725 s on 16 vCPUs (AMD EPYC)."]}